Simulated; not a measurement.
{"formula": "Ca3CrN3", "space_group": "P6_3/m", "property": "orbital make-up of the electronic states", "method": {"name": "r²SCAN, with Löwdin's projections of the states", "program": "our DFT code", "known_error": "In our tests on 61 crystals, our DFT code and VASP agreed within 0.05 eV on a centre and 1 point on a share nine times in ten, but another choice of orbitals often changes a share by 10 to 60% of itself, and typically moves a centre by 0.1 eV, or by 0.3 for an early metal's d and 0.7 for a metal's p."}, "notes": ["Our DFT code projects the states on free atoms' orbitals, made orthogonal by Löwdin's method, and our own script averages over energy, so counts and shares are approximate.", "A shell's centre is the mean energy of the middle 80% of its filled states, over all its element's atoms, and its marks are the means around their 10% and 90% points. Its count includes its share of the bonds, so a formally empty shell has one too.", "What a shell has below the lowest energy that is counted, as in the 2s bands of N, O and F, is left out, so its count can be short.", "Energies are from the Fermi level, and states are counted down to −12 eV. A shell may have gaps between its marks, so its centre is a mean and needn't be a level. Weight in a distant band can pull a mark far out, and the centre too.", "Densities of states are of both spins, and are converged to about 5%, except beside narrow peaks and in dips. Those at the Fermi level are averaged over about 0.1 eV, so beside a steep edge they take in its tail.", "The rest of the states lies in shells that aren't named, such as most elements' outer s, or in no orbital, as between the atoms. Most metals' empty p shells aren't projected on, so their neighbours' counts and shares take in part of that weight.", "The empty d shell of Ca is projected on for the shares, and not for the counts.", "The d shell of Ca is wide enough to take in part of the neighbours' states, so its weight at the Fermi level can be too high."], "structure": {"cell": {"a": 7.31, "c": 4.924}, "sites": [["Ca", "6h", 0.3535, 0.085, 0.25], ["Cr", "2c", "1/3", "2/3", 0.25], ["N", "6h", 0.1111, 0.6902, 0.25]], "relaxed_in": "r²SCAN", "starting_structure": "a guess, made by putting other elements into another crystal's structure, and relaxing or resizing it with learned potentials"}, "values": {"filled_shells": {"Cr 3d": {"electrons_per_atom": 4.6, "centre_eV": -4.15, "lower_mark_eV": -5.7, "upper_mark_eV": -1.8}, "N 2p": {"electrons_per_atom": 4.4, "centre_eV": -4.29, "lower_mark_eV": -5.6, "upper_mark_eV": -3.1}}, "states_at_the_fermi_level_per_eV_per_atom": 0.28, "mean_states_per_eV_per_atom_in_ranges_from_the_fermi_level": {"−1.5 to 0 eV": 0.096, "−0.3 to 0 eV": 0.18, "0 to 0.3 eV": 0.78, "0 to 1.5 eV": 0.61}, "shares_at_the_fermi_level_percent": {"Cr 3d": 40, "Ca 3d": 34, "N 2p": 14, "the rest": 13}, "states_at_the_fermi_level_per_eV_per_atom_of_its_element": {"Ca 3d": 0.22, "Cr 3d": 0.77, "N 2p": 0.09}}, "ground_state": {"method": "r²SCAN", "program": "our DFT code", "energy_above_hull_meV_per_atom": 31, "magnetic_order": "none"}, "notes_on_the_results": {"notes": ["Within 1.5 eV of the Fermi level the density of states, per eV and atom and averaged over about 0.1 eV, is highest (1.13) at +0.30 eV. It stays above half of that from +0.08 to +0.83 eV. Unaveraged, it is under 0.002, as in a gap or a very light band, from about −1.78 to −0.78 eV.", "The remaining notes are on the crystal's structure and ground state.", "The crystal lies 31 meV per atom above another structure of this formula, a measured one (COD 1005045) in space group Cmcm."]}, "run_times": {"this_property": ["Our DFT code, r²SCAN single point with density of states, 2 runs (14 atoms, 252 k-points, 1,573-point k-mesh for the density of states): 15 to 18 s each on 16 vCPUs (AMD EPYC).", "Of these, the runs added for the analysis of the shells (methods run: r²SCAN) used 4.0 vCPU-minutes.", "Of these, the runs added for the analysis of the Fermi level (methods run: r²SCAN) used 4.8 vCPU-minutes.", "A calculation may also rest on runs that weren't added for it."]}}